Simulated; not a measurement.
{"film": "CuAl2", "face": "θ-CuAl₂(001)", "precursor": "Cu(P(CH3)3)Cp", "co_reactants": ["Al(C2H5)3"], "abbreviations": {"CpH": "cyclopentadiene, C5H6", "Cp": "cyclopentadienyl, C5H5"}, "about": "A calculated cycle of thermal atomic layer deposition (ALD), in growth on one face of the film itself, so it says nothing of nucleation on another material. Its values are calculated, and use a measurement only where they say so. The precursor and the process may never have been tried, and volatility wasn't calculated. * marks an adsorbed species, (g) a gas and (s) a solid. Formulas show which atoms are joined, and no multiple bonds.", "caveat": "In rev-vdW-DF2's tests of this slab with Cl, CO and an adatom, a finer k-mesh than the energies' moved an energy of adsorption by up to 0.07 eV (5.8%), a wider cell (where the site was the same) by 0.02 eV (1.8%), and more held layers by 0.10 eV (8.0%), where the percentages are of those energies' mean size. The film is taken to be this form of the crystal, though it may grow in another, or be amorphous.", "series": ["Thermal ALD on θ-CuAl₂(001) with Al(C2H5)3, in which the metal's precursor changes", "Thermal ALD on θ-CuAl₂(001) from Cu(P(CH3)3)Cp, in which the co-reactant changes", "Thermal ALD from Cu(P(CH3)3)Cp and Al(C2H5)3, in which the film or its face changes"], "conditions": "Cu(P(CH3)3)Cp at 10 Pa for 2 s, then Al(C2H5)3 at 100 Pa for 10 s, each followed by 5 s in vacuum. Single Al(C2H5)3 units are in equilibrium with larger molecules, which are taken to land as such units with no barrier.", "method": {"slab": "The slab was cut from the crystal at rev-vdW-DF2's lattice (a = 6.044, c = 4.870 Å), and is 7.1 Å thick, with its lowest 55% of atoms held and Al outermost. In rev-vdW-DF2 it had the lowest surface energy of 29 endings of 9 low-index faces that aren't polar, each in its smallest cell, at chemical potentials midway between those of the film's equilibria with its two neighbouring solids.", "dft": "Plane-wave PAW DFT in our DFT code. Each adsorbed fragment and each step was calculated alone on a slab about 11 to 14 Å wide. Learned potentials proposed poses and paths, and rev-vdW-DF2 gave the structures and the adsorbates' harmonic vibrations. r²SCAN+rVV10, optB88-vdW and RPBE are single points on those. optB88-vdW is close kin to rev-vdW-DF2, so their agreement shows little. RPBE has no dispersion, and can leave a molecule unbound on those structures, which acts as a false barrier to its landing, so its kinetics means little for bulky precursors.", "network": "The steps were listed by rule: the loss of each ligand, the scissions of small fragments, chosen transfers of H and of ligands, and the ways to volatile products. A step outside that list may be faster. A metal complex or silane that any of our cycles doses is taken only in the pose in which it lands, even where a step makes it on the face. Some have a form that is lower by 0.2 to about 2 eV, so such a step can be far too slow. A larger ligand breaks down only by the one or two routes that a rough search with the learned potential PET-MAD found easiest, and takes H in one order. That choice matters: for one Ru precursor, adding other cycles' carbon fragments cut the growth 7 to 600 times, and the precursor's own deposition thousands of times. The co-reactant by itself runs on all this cycle's steps, which depend on the precursor's ligands, so its own deposit, and whether growth counts as self-limited, can differ greatly between cycles on one face.", "rates": "Harmonic transition-state theory, on the adsorbates' own modes less a saddle's lowest, with those under 50 cm⁻¹ raised to that, and ideal gases with their full entropy. There's no tunnelling, and equivalent paths count once. Diffusion and a molecule's landing in its adsorbed state are assumed to have no barrier. An atom joins or leaves a solid, with no barrier, as a bare adatom. On a flat face a lone one usually lies well above the solid, so the last ligand may leave more easily at a real step or island. A metal atom can also do so with one of the face's O, as at a kink, and in a further run with one halogen. Either can give etching, which may or may not be real. Where DFT's layers of a compound film's own elements, or of Al or Zn, gather into islands, atoms also pass straight between those and the solids, which can speed etching as well as growth, though a step's values are a lone adatom's. Other atoms first have to leave theirs.", "simulation": "Our own mean-field rate equations, with 15 sites a nm² and nothing fitted to measurements, ran from the clean face for up to 100 cycles. Residues can go on building up for thousands, so even a growth that isn't marked as still changing may later fall, or stop. By-products never return, one with a metal, Si or B but no C or H leaves no faster than its vapour pressure in that functional allows (where it isn't also a reactant, and the calculated solids and 100 Pa of O2 can make it up; RPBE's is often many powers of ten above the others', and can give false etching), and the face keeps its structure. In a cycle, residues stay on top and block the face, and a solid that their chemical potentials favour is only noted. The precursor was also run by itself, on the steps that all its cycles on this face share, and once more with its metal's carbides, nitrides, oxides and phosphides free to grow and one atomic layer of the film within reach. Any carbon of its own can also become graphite, with no barrier, in a third such run, and in no other. In those three its own O, and its N except on a nitride, are crowded as its other fragments are. No other solid has a surface of its own, so the model can miss the growth of an oxide that ends a real window. The cycles ended sooner only where they repeated exactly, or were very slow to integrate. Any others are marked as still changing if their deposit varied by over 5% plus 0.005 atoms a nm² in the last 30, unless they swing. A swing's mean can depend on the time steps. The metal and each calculated compound of the film's two elements can grow, with no barrier to nucleation or to mixing, though a bare metal atom reaches a compound only through its pure solid, and one atomic layer of the earlier film can react in each cycle, or in the whole of a reactant's run by itself. Many windows rest on that depth. Bare foreign adatoms that are under 1e-20 a site name no solid, unless the face also holds islands of them, or bare carbon chains.", "crowding": "A fragment's binding weakens as in DFT's layers of it, or of one with the same two or more atoms other than H, and steeply beyond the densest, which a small cell can make too sharp for a large ligand. Any other, and NH3, is raised by the layer's spreading pressure times its van der Waals footprint, and if it's volatile by at most its binding. Any attraction in DFT's layers is left out, unless single atoms gather into islands. A gas with a calculated vapour pressure counts as volatile above 1e-4 Pa, a sharp switch that can itself start or stop the growth. Only this cycle's own layers lend their curves, so another cycle on this face may crowd the same fragment differently. A molecule that may lie on top of the layer takes almost no room, so one that evaporates slowly can pile up past a layer. A metal complex's saddle is raised as its reactants are, and any other by the mean of its two sides. There are no hydrogen bonds between unlike species, so NH3 and H2O are hindered too much. In 5678 of our rev-vdW-DF2 calculations of a fragment or a saddle in a layer of another, made after this rule was chosen, the mean rise was 0.52 eV, and 0.80 eV by this rule, whose mean error was 0.50 eV (77% of the rises' mean size). 40% of those layers were of O, CO, Cl or F, and 75% on pure metals. A full layer can jam, since a step's products need their whole size in it, which can give a false lack of growth. Growth can be very sensitive to those sizes: making one residue 7% smaller cut one cycle's a hundredfold, and giving fragments that differ only in H their own sizes, in place of one, moved some onsets by over 200 K, in several functionals alike. The model also assumes that H crowds only H, that bare metal atoms crowd only each other, that a co-reactant's own O, N, halogen, Si, B, Al or Zn species crowd only each other (but for O beside a halide or oxide precursor), and that all the rest crowd each other. In DFT's layers those groups do crowd each other. The assumption stands in for a real layer's defects and for reactions on top of it, so the groups' amounts can add up to more than a real face holds. One further run has a single group. Where a layer was calculated in two cells, and its lone fragment binds more strongly in the wider one than in the narrower, that gain is left out, as is any smaller repulsion."}, "checks_against_measurements": ["This model missed our pass mark against published processes (70% of each outcome right, and temperatures within 50 K, better than guessing their median and 75% in order). So did an earlier version, whose cases guided its changes. It ran at its own doses, on flat faces, and is fitted to no case, but wasn't built blind to any. Growth counted, self-limited or not, at any temperature that the paper tried, unless one foreign solid stayed favoured. The figures are rev-vdW-DF2's. Its new cases are too few for a pass. Of 6 processes that grew the metal, it grew it in 3, but all of those are just old cases with one more dose. In 6 that grew an oxide or a nitride, it grew no metal, but nothing else either. For 7 precursors, its temperatures of decomposition were a mean 219 K from the published ones (42% of the absolute temperature; +162 K with its sign), or 120 K (23%; +40 K) if their carbon can become graphite, against 85 K for guessing their median. Many of the published ones are only upper bounds, and one is disputed. On the old cases, which are no test of the changes, it grew the metal in 19 of the 24 that did (RPBE in 4, and rev-vdW-DF2 in 2 if every adsorbate crowds every other), and wrongly in 3 of the 11 that didn't. It was off by 78 K (16%; +58 K) in 18 lowest reported temperatures of growth, against 47 K for guessing, and by 267 K (50%; +255 K) in 8 of decomposition, or 126 K (24%; +37 K) with graphite, against 86 K. Temperatures outside 50 to 650 °C count as those ends, and without graphite 9 of the 15 precursors didn't decompose below 650 °C. Most of the processes that grew the metal burn the ligands of Ru, Rh or Ir, and none confirms the model's growth from a chloride, or of a silicide or an aluminide.", "Against the tabulated enthalpies of 26 whole reactions of 12 precursors (halides, carbonyls and RuO₄), for each molecule of precursor, the mean absolute error was 1.57 eV (47% of the mean size) in rev-vdW-DF2, 1.59 (47%) in r²SCAN+rVV10, 1.94 (57%) in optB88-vdW and 1.76 (52%) in RPBE. Every one was too far uphill in every method, so the methods' spread doesn't show this error. VASP repeated three of them in all but RPBE, and was a further 0.05 to 0.36 eV uphill (2% to 13% of the error). In rev-vdW-DF2, 93 differences between them of over 0.3 eV (5.1 on average) were 15% off, and 95% had the right sign. So rev-vdW-DF2 missed our pass mark (0.5 eV and 15%). For 3 that burn two precursors' ligands, the mean absolute error was 5.53 eV (8.9% of the mean size) in rev-vdW-DF2, 4.46 (7.1%) in r²SCAN+rVV10, 5.67 (9.1%) in optB88-vdW and 4.88 (7.8%) in RPBE. So rev-vdW-DF2 missed our pass mark (the same).", "Against 15 barriers of small molecules on Ru, Rh, Ir and NiAl, derived from measurements (three are those of functionals that match molecular beams, one of them RPBE), the mean absolute error was 0.41 eV (46% of the mean size) in rev-vdW-DF2, 0.50 (55%) in r²SCAN+rVV10, 0.35 (39%) in optB88-vdW and 0.16 (18%) in RPBE. On average rev-vdW-DF2 put the 7 from the gas 0.56 eV (77%) too low, the 5 splittings on the surface 0.29 eV (31%) too low and the 3 recombinations 0.28 eV (22%) too high. In rev-vdW-DF2, 29 differences between them of over 0.2 eV (0.87 on average) were 58% off, and 86% had the right sign. So rev-vdW-DF2 missed our pass mark (0.2 eV and 25%, with differences under 50% off and 85% right in sign). RPBE met it. Trends between faces are barely tested. No measured case had a halogen, a precursor or a large ligand, or was on Mo or a silicide.", "Against 9 binding energies of H, O and small molecules on Ru, Rh and Ir, derived from measurements, the mean absolute error was 0.33 eV (29% of the mean size) in rev-vdW-DF2, 0.49 (43%) in r²SCAN+rVV10, 0.33 (29%) in optB88-vdW and 0.29 (25%) in RPBE. In rev-vdW-DF2, all of them were too strong. RPBE's error is mostly that of NH₃ and two alkanes, which it binds too weakly or not at all. In rev-vdW-DF2, 7 differences between them of over 0.2 eV (0.61 on average) were 25% off, and 100% had the right sign. So rev-vdW-DF2 missed our pass mark (0.2 eV and 25%, with differences under 50% off and 85% right in sign). Trends between faces are barely tested. No measured case had a halogen, a precursor or a large ligand, or was on Mo or a compound."], "this_network": {"fragments": 59, "steps": {"with a saddle": 73, "with no saddle on their lowest proposed path": 2, "with an estimated top": 1}, "layers": 13}, "how_steps_are_given": "Each functional's list is the reaction energy and the barrier (electronic, in eV), and log10 of the rate constant per second at 200, 300 and 400 °C. All are for the bare face, and count from reactants that lie apart, so crowding changes them. A rate is the constant times each reactant's coverage, and a landing's is for one site at its dose's pressure. The bonds and the prefactor are rev-vdW-DF2's, and the prefactor goes with the electronic barrier at 300 °C. The lists of fastest steps rank only scissions, chosen transfers and desorption, and not additions or most other reverse steps, which may be faster.", "cycle": {"simulation": "rev-vdW-DF2's at 200 °C", "outcome": "self-limited growth, off the film's composition, with solid C favoured", "its last cycle's balance for each Cu atom, to two figures, without traces but with side reactions, which an endless supply of gas can make huge": "0.99 Cu(P(CH3)3)Cp(g) + 1.3 Al(C2H5)3(g) → 0.006 Cu9Al4(s) + 0.3 Cu3Al(s) + 0.98 AlCp(g) + 0.99 P(CH3)3(g) + 3.4 C2H4(g) + 0.47 C2H6(g) + 0.062 C2H2(g) + 1.6 H2(g)", "route": "One closed route along that cycle's net flows, for one unit of Cu3Al. Others run beside it, so its net reaction needn't be the balance.", "net": {"reaction": "3 Cu(P(CH3)3)Cp(g) + 4 Al(C2H5)3(g) → Cu3Al(s) + 3 AlCp(g) + 3 P(CH3)3(g) + 12 C2H4(g) + 6 H2(g)", "electronic energy, and free energy at 200, 300 and 400 °C with each gas at 1 bar, in eV": {"rev-vdW-DF2": [10.97, -1.28, -3.43, -5.56], "r²SCAN+rVV10": [13.06, 0.8, -1.35, -3.48], "optB88-vdW": [10.96, -1.29, -3.45, -5.57], "RPBE": [9.59, -2.67, -4.82, -6.95]}, "agreement": "The functionals agree on the sign at 300 °C, where they differ by up to 3.47 eV, or 106% of its mean size.", "by_other_methods": {"about": "Enthalpy at 298 K, partly from measurement. The gases and the solid's free atoms are in each method, in Gaussians, with rev-vdW-DF2's vibrations. The atoms condense by their elements' measured enthalpies of sublimation (CRC Handbook, 2000), and a compound forms from its elements in rev-vdW-DF2. It has no spin–orbit coupling, whose lowering of a heavy atom would put deposition further downhill. No rate or simulation uses it. Against the tabulated enthalpies of 12 reductions of gaseous halides and oxides by H₂, the mean absolute error was 0.46 eV (20% of the mean size) in ωB97M-V, 0.55 (23%) in ωB97M(2) and 0.35 (15%) in CCSD(T). So ωB97M-V missed our pass mark (0.5 eV and 15%). On the 26 reactions by which the slabs' methods were checked, the mean absolute error was 0.72 eV (21% of the mean size) in ωB97M-V, 0.85 (25%) in ωB97M(2) and 0.32 (9.4%) in CCSD(T). On the 3 that burn ligands, the mean absolute error was 1.68 eV (2.7% of the mean size) in ωB97M-V, 1.68 (2.7%) in ωB97M(2) and 0.32 (2.1%) in CCSD(T) (on the 1 that gave a value). No scored case had Rh or Ir.", "enthalpy_at_25_°C_eV": {"CCSD(T)": 11.31, "ωB97M-V": 10.35, "ωB97M(2)": 11.86}}}, "doses": [{"dose": "Cu(P(CH3)3)Cp", "sum": "3 Cu3Al(s) + 3 Cu(P(CH3)3)Cp(g) → 3 AlCp(g) + 12 Cu* + 3 P(CH3)3(g)", "steps": [{"step": "Cu(P(CH3)3)Cp(g) → Cu(P(CH3)3)(Cp)*", "times": "3", "rev-vdW-DF2": [-1.77, 0.0, 3.8, 3.7, 3.7], "r²SCAN+rVV10": [-1.78, 0.0, 3.8, 3.7, 3.7], "optB88-vdW": [-1.93, 0.0, 3.8, 3.7, 3.7], "RPBE": [-0.47, 0.0, 3.2, 2.5, 2.0]}, {"step": "Cu(P(CH3)3)(Cp)* → Cu(P(CH3)3)* + (Cp)*", "times": "3", "rev-vdW-DF2": [-0.89, 0.04, 12.1, 12.2, 12.2], "r²SCAN+rVV10": [-0.95, 0.06, 11.9, 12.0, 12.1], "optB88-vdW": [-0.81, 0.03, 12.2, 12.2, 12.3], "RPBE": [-1.02, 0.01, 12.4, 12.4, 12.4], "bonds_at_the_saddle": "Cu–C 2.60 Å", "log10_prefactor": 12.5}, {"step": "Cu(P(CH3)3)* → Cu* + P(CH3)3*", "times": "3", "rev-vdW-DF2": [0.51, 0.77, 4.7, 6.0, 7.0], "r²SCAN+rVV10": [0.49, 0.94, 2.9, 4.6, 5.8], "optB88-vdW": [0.45, 0.74, 5.0, 6.3, 7.3], "RPBE": [0.7, 0.92, 3.0, 4.7, 5.9], "bonds_at_the_saddle": "Cu–P 2.78 Å", "log10_prefactor": 12.8}, {"step": "P(CH3)3* → P(CH3)3(g)", "times": "3", "rev-vdW-DF2": [1.19, 1.19, 4.4, 6.4, 7.7], "r²SCAN+rVV10": [1.32, 1.32, 3.0, 5.2, 6.8], "optB88-vdW": [1.22, 1.22, 4.0, 6.1, 7.5], "RPBE": [0.5, 0.5, 11.8, 12.5, 12.9], "log10_prefactor": 16.8}, {"step": "Cu3Al(s) → 3 Cu(s) + Al*", "times": "3", "reaction_energy_eV": {"rev-vdW-DF2": 0.82, "r²SCAN+rVV10": 0.97, "optB88-vdW": 0.73, "RPBE": 0.79}}, {"step": "Al* + (Cp)* → Al(Cp)*", "times": "3", "note": "Its lowest proposed path had no saddle. Any further barrier is the height of a pose on that path over the lowest one.", "rev-vdW-DF2": [0.37, 2.2, 4.0, 5.3], "r²SCAN+rVV10": [0.28, 0.96, 2.5, 4.3, 5.5], "optB88-vdW": [0.37, 0.97, 2.4, 4.2, 5.4], "RPBE": [0.07, 1.06, 1.4, 3.4, 4.8], "log10_prefactor": 12.7}, {"step": "Al(Cp)* → AlCp(g)", "times": "3", "rev-vdW-DF2": [1.29, 1.29, 2.9, 5.1, 6.6], "r²SCAN+rVV10": [1.55, 1.55, 0.1, 2.8, 4.7], "optB88-vdW": [1.28, 1.28, 3.0, 5.2, 6.7], "RPBE": [0.85, 0.85, 7.6, 9.0, 9.9], "log10_prefactor": 16.5}, {"step": "Cu(s) → Cu*", "times": "9", "reaction_energy_eV": {"rev-vdW-DF2": 0.4, "r²SCAN+rVV10": 0.4, "optB88-vdW": 0.36, "RPBE": 0.32}}]}, {"dose": "Al(C2H5)3", "sum": "4 Al(C2H5)3(g) + 12 Cu* → 4 Cu3Al(s) + 12 C2H4(g) + 6 H2(g)", "steps": [{"step": "Al(C2H5)3(g) → Al(C2H5)3*", "times": "4", "rev-vdW-DF2": [-1.23, 0.0, 4.9, 4.8, 4.8], "r²SCAN+rVV10": [-1.34, 0.0, 4.9, 4.8, 4.8], "optB88-vdW": [-1.29, 0.0, 4.9, 4.8, 4.8], "RPBE": [-0.02, 0.0, -0.5, -0.4, -0.2]}, {"step": "Al(C2H5)3* → Al(C2H5)2* + C2H5*", "times": "4", "rev-vdW-DF2": [-0.16, 0.15, 9.9, 10.2, 10.4], "r²SCAN+rVV10": [-0.18, 0.05, 10.9, 11.1, 11.1], "optB88-vdW": [-0.1, 0.23, 9.1, 9.5, 9.8], "RPBE": [-0.29, 0.27, 8.6, 9.1, 9.5], "bonds_at_the_saddle": "Al–C 2.55 Å", "log10_prefactor": 11.5}, {"step": "Al(C2H5)2* → Al(C2H5)* + C2H5*", "times": "4", "rev-vdW-DF2": [-0.19, 0.08, 11.5, 11.7, 11.8], "r²SCAN+rVV10": [-0.1, 0.15, 10.9, 11.2, 11.4], "optB88-vdW": [-0.22, 0.06, 11.9, 12.0, 12.0], "RPBE": [-0.38, 0.04, 12.1, 12.2, 12.2], "bonds_at_the_saddle": "Al–C 2.77 Å", "log10_prefactor": 12.5}, {"step": "Al(C2H5)* → Al* + C2H5*", "times": "4", "rev-vdW-DF2": [0.32, 8.9, 9.4, 9.8], "r²SCAN+rVV10": [-0.08, 0.43, 7.7, 8.4, 9.0], "optB88-vdW": [-0.26, 0.31, 8.9, 9.4, 9.8], "RPBE": [-0.16, 0.45, 7.5, 8.2, 8.8], "bonds_at_the_saddle": "Al–C 2.39 Å", "log10_prefactor": 12.2}, {"step": "C2H5* → C2H4* + H*", "times": "12", "rev-vdW-DF2": [0.22, 1.27, 0.6, 2.7, 4.2], "r²SCAN+rVV10": [0.1, 1.38, -0.6, 1.8, 3.4], "optB88-vdW": [0.17, 1.26, 0.6, 2.8, 4.3], "RPBE": [0.35, 1.34, -0.2, 2.1, 3.7], "bonds_at_the_saddle": "C–H 1.98 Å", "log10_prefactor": 13.9}, {"step": "C2H4* → C2H4(g)", "times": "12", "rev-vdW-DF2": [1.19, 1.19, 4.5, 6.7, 8.1], "r²SCAN+rVV10": [1.44, 1.44, 1.8, 4.4, 6.2], "optB88-vdW": [1.24, 1.24, 4.0, 6.2, 7.7], "RPBE": [0.69, 0.69, 9.8, 11.0, 11.8], "log10_prefactor": 17.1}, {"step": "2 H* → H2*", "times": "6", "rev-vdW-DF2": [0.13, 0.76, 5.3, 6.6, 7.6], "r²SCAN+rVV10": [0.1, 0.66, 6.5, 7.6, 8.4], "optB88-vdW": [0.22, 0.9, 3.9, 5.5, 6.6], "RPBE": [0.07, 0.81, 4.8, 6.2, 7.2], "bonds_at_the_saddle": "H–H 1.10 Å", "log10_prefactor": 13.3}, {"step": "H2* → H2(g)", "times": "6", "rev-vdW-DF2": [0.05, 0.05, 11.3, 11.2, 11.2], "r²SCAN+rVV10": [0.05, 0.05, 11.3, 11.3, 11.2], "optB88-vdW": [0.06, 0.06, 11.2, 11.1, 11.1], "RPBE": [-0.01, 0.0, 12.0, 11.8, 11.6], "log10_prefactor": 11.7}, {"step": "Cu* → Cu(s)", "times": "12", "reaction_energy_eV": {"rev-vdW-DF2": -0.4, "r²SCAN+rVV10": -0.4, "optB88-vdW": -0.36, "RPBE": -0.32}}, {"step": "3 Cu(s) + Al* → Cu3Al(s)", "times": "4", "reaction_energy_eV": {"rev-vdW-DF2": -0.82, "r²SCAN+rVV10": -0.97, "optB88-vdW": -0.73, "RPBE": -0.79}}]}]}, "competing_reactions": {"fastest_steps_of_each_reactant_and_ligand": {"Cu(P(CH3)3)(Cp)*": [{"step": "Cu(P(CH3)3)(Cp)* → Cu(P(CH3)3)* + (Cp)*", "values": "as above"}, {"step": "Cu(P(CH3)3)(Cp)* + H* → Cu(P(CH3)3)* + CpH*", "note": "Its top isn't a converged saddle, but is held where a learned potential's was.", "rev-vdW-DF2": [-1.32, 9.2, 9.6, 9.9], "r²SCAN+rVV10": [-1.59, 0.09, 10.5, 10.7, 10.8], "optB88-vdW": [-1.19, 0.26, 8.7, 9.2, 9.6], "RPBE": [-1.36, 0.32, 8.1, 8.7, 9.1], "log10_prefactor": 11.5}, {"step": "Cu(P(CH3)3)(Cp)* → Cu(Cp)* + P(CH3)3*", "rev-vdW-DF2": [-0.46, 0.35, 8.8, 9.5, 9.9], "r²SCAN+rVV10": [-0.61, 0.39, 8.4, 9.1, 9.7], "optB88-vdW": [-0.39, 0.36, 8.8, 9.5, 9.9], "RPBE": [-0.67, 0.41, 8.2, 9.0, 9.5], "bonds_at_the_saddle": "Cu–P 2.76 Å", "log10_prefactor": 12.6}, {"step": "Cu(P(CH3)3)(Cp)* → Cu(P(CH3)3)Cp(g)", "rev-vdW-DF2": [1.77, 1.77, -0.3, 2.9, 5.1], "r²SCAN+rVV10": [1.78, 1.78, -0.4, 2.7, 4.9], "optB88-vdW": [1.93, 1.93, -2.0, 1.4, 3.8], "RPBE": [0.47, 0.47, 13.0, 13.1, 13.1], "log10_prefactor": 18.4}], "Al(C2H5)3*": [{"step": "Al(C2H5)3* → Al(C2H5)2* + C2H5*", "values": "as above"}, {"step": "Al(C2H5)3* → Al(C2H5)3(g)", "rev-vdW-DF2": [1.23, 1.23, 5.5, 7.7, 9.1], "r²SCAN+rVV10": [1.34, 1.34, 4.3, 6.7, 8.3], "optB88-vdW": [1.29, 1.29, 4.8, 7.1, 8.6], "RPBE": [0.02, 0.02, 13.0, 13.1, 13.1], "log10_prefactor": 18.4}], "P(CH3)3*": [{"step": "P(CH3)3* → P(CH3)3(g)", "values": "as above"}, {"step": "P(CH3)3* → P(CH3)2* + CH3*", "rev-vdW-DF2": [-0.2, 1.59, -3.1, -0.2, 1.8], "r²SCAN+rVV10": [-0.12, 1.73, -4.5, -1.4, 0.8], "optB88-vdW": [-0.27, 1.61, -3.3, -0.4, 1.7], "RPBE": [-0.29, 1.74, -4.6, -1.4, 0.8], "bonds_at_the_saddle": "C–P 2.37 Å", "log10_prefactor": 13.8}], "(Cp)*": [{"step": "(Cp)* → cyclo[CCHCHCHCH]* + H*", "rev-vdW-DF2": [0.01, 1.34, -0.6, 1.6, 3.1], "r²SCAN+rVV10": [-0.12, 1.23, 0.6, 2.6, 4.0], "optB88-vdW": [-0.06, 1.34, -0.6, 1.6, 3.1], "RPBE": [0.08, 1.53, -2.6, -0.1, 1.7], "bonds_at_the_saddle": "C–H 1.56 Å", "log10_prefactor": 13.4}, {"step": "(Cp)* → CHCHCHCHCH*", "rev-vdW-DF2": [0.06, 1.49, -2.7, -0.2, 1.7], "r²SCAN+rVV10": [-0.14, 1.49, -2.7, -0.1, 1.7], "optB88-vdW": [-0.01, 1.4, -1.8, 0.6, 2.3], "RPBE": [0.31, 1.61, -4.0, -1.2, 0.8], "bonds_at_the_saddle": "C–C 2.34 Å", "log10_prefactor": 12.9}], "C2H5*": [{"step": "C2H5* → C2H4* + H*", "values": "as above"}, {"step": "C2H5* → CH3CH* + H*", "rev-vdW-DF2": [0.09, 1.47, -1.5, 1.0, 2.8], "r²SCAN+rVV10": [-0.01, 1.41, -0.8, 1.5, 3.2], "optB88-vdW": [0.05, 1.52, -2.0, 0.5, 2.4], "RPBE": [0.2, 1.64, -3.3, -0.5, 1.5], "bonds_at_the_saddle": "C–H 1.75 Å", "log10_prefactor": 13.9}, {"step": "C2H5* → CH2* + CH3*", "rev-vdW-DF2": [-0.41, 1.72, -4.3, -1.3, 0.9], "r²SCAN+rVV10": [-0.6, 1.64, -3.5, -0.6, 1.4], "optB88-vdW": [-0.46, 1.75, -4.6, -1.5, 0.7], "RPBE": [-0.37, 1.87, -6.0, -2.6, -0.3], "bonds_at_the_saddle": "C–C 2.18 Å", "log10_prefactor": 13.8}]}, "the_precursor_alone": {"about": "One dose and purge of the precursor on the clean face at 400 °C, in rev-vdW-DF2's simulation.", "gases_given_off_less_taken_up_per_nm2": {"Cu(P(CH3)3)Cp(g)": -18, "P(CH3)3(g)": 18, "AlCp(g)": 10, "CpH(g)": 5.4, "H2(g)": 0.18, "C2H2(g)": 0.17}, "left_on_each_nm2": {"Cu*": 7.0, "cyclo[CCCHCHCH]*": 2.8, "C*": 0.098}, "one_of_its_routes": "Cu(P(CH3)3)Cp(g) → Cu(s) + 2/3 CpH(g) + P(CH3)3(g) + 1/3 cyclo[CCCHCHCH]*", "steps": [{"step": "Cu(P(CH3)3)Cp(g) → Cu(P(CH3)3)(Cp)*", "values": "as above"}, {"step": "Cu(P(CH3)3)(Cp)* → Cu(P(CH3)3)* + (Cp)*", "values": "as above"}, {"step": "Cu(P(CH3)3)* → Cu* + P(CH3)3*", "values": "as above"}, {"step": "(Cp)* → cyclo[CCHCHCHCH]* + H*", "times": "1/3", "values": "as above"}, {"step": "cyclo[CCHCHCHCH]* → cyclo[CCCHCHCH]* + H*", "times": "1/3", "rev-vdW-DF2": [0.32, 1.33, 0.8, 3.0, 4.6], "r²SCAN+rVV10": [0.48, 1.56, -1.7, 0.9, 2.8], "optB88-vdW": [0.19, 1.24, 1.8, 3.8, 5.2], "RPBE": [0.36, 1.26, 1.5, 3.6, 5.0], "bonds_at_the_saddle": "C–H 1.60 Å", "log10_prefactor": 14.7}, {"step": "(Cp)* + H* → CpH*", "times": "2/3", "rev-vdW-DF2": [-0.42, 0.64, 5.4, 6.5, 7.3], "r²SCAN+rVV10": [-0.64, 0.68, 5.0, 6.2, 7.0], "optB88-vdW": [-0.39, 0.67, 5.1, 6.3, 7.1], "RPBE": [-0.34, 0.7, 4.8, 6.0, 6.8], "bonds_at_the_saddle": "C–H 1.63 Å", "log10_prefactor": 12.2}, {"step": "CpH* → CpH(g)", "times": "2/3", "rev-vdW-DF2": [1.52, 1.52, 2.3, 5.0, 6.9], "r²SCAN+rVV10": [1.73, 1.73, 0.1, 3.2, 5.3], "optB88-vdW": [1.57, 1.57, 1.8, 4.6, 6.5], "RPBE": [0.62, 0.62, 12.0, 13.0, 13.1], "log10_prefactor": 18.4}, {"step": "P(CH3)3* → P(CH3)3(g)", "values": "as above"}, {"step": "Cu* → Cu(s)", "values": "as above"}]}, "by_thermodynamics": {"about": "Each reactant's most favourable overall reaction by itself or with the film, whatever its rate, among the calculated solids and this network's gases, by rev-vdW-DF2's free energy at 300 °C.", "Cu(P(CH3)3)Cp": {"reaction": "38/3 CuAl2(s) + Cu(P(CH3)3)Cp(g) → 8/3 Al4C3(s) + 41/3 CuAl(s) + AlP(s) + 7 H2(g)", "electronic energy, and free energy at 200, 300 and 400 °C with each gas at 1 bar, in eV": {"rev-vdW-DF2": [-4.44, -8.19, -8.65, -9.12], "r²SCAN+rVV10": [-5.61, -9.37, -9.83, -10.3], "optB88-vdW": [-6.18, -9.93, -10.39, -10.86], "RPBE": [-0.82, -4.57, -5.03, -5.5]}, "agreement": "The functionals agree on the sign at 300 °C, where they differ by up to 5.36 eV, or 63% of its mean size."}, "Al(C2H5)3": {"reaction": "7 CuAl2(s) + Al(C2H5)3(g) → 2 Al4C3(s) + 7 CuAl(s) + 15/2 H2(g)", "electronic energy, and free energy at 200, 300 and 400 °C with each gas at 1 bar, in eV": {"rev-vdW-DF2": [-0.59, -4.89, -5.46, -6.04], "r²SCAN+rVV10": [-1.11, -5.41, -5.98, -6.56], "optB88-vdW": [-1.54, -5.85, -6.41, -7.0], "RPBE": [1.91, -2.39, -2.96, -3.54]}, "agreement": "The functionals agree on the sign at 300 °C, where they differ by up to 3.45 eV, or 66% of its mean size."}}, "decomposition_in_the_gas": {"method": "Single points in Gaussian bases in our DFT code, on PBE0-D3(BJ) structures, for the single steps that a search with the learned potential OrbMol-v2 found likeliest. Saddles have transition-state theory's rates, and bonds that break without one a ceiling, from rejoining at every collision. The rates are for 10 Pa of the vapour in 100 Pa of N2, and are forward ones alone, so less is lost where the products rejoin. Surfaces, chains and routes of several steps aren't counted, and can be far faster. Against 5 measured rates of silanes' and aluminium alkyls' eliminations at high pressure, the rates were off by a mean factor of 18.1 in ωB97M-V, 19.8 in PBE0-D3(BJ) and 86.0 in r²SCAN-D4. As free-energy barriers, in ωB97M-V, 8 differences between them of over 0.2 eV (0.68 on average) were 29% off, and 100% had the right sign. So ωB97M-V missed our pass mark (tenfold, with differences under 50% off and 85% right in sign). No transition metal's rate was checked, nor the slowing at low pressure. These rates aren't in the simulation.", "Cu(P(CH3)3)Cp": {"fastest_at_400_°C": "Cu(P(CH3)3)Cp → CuCp + P(CH3)3", "doubts": ["Some of these results are doubtful; see the notes after them."], "log10 of a ceiling on the calculated channels' forward rate per second at 200, 300 and 400 °C": {"ωB97M-V": [-5.2, -1.2, 1.6], "PBE0-D3(BJ)": [-7.0, -2.7, 0.3], "r²SCAN-D4": [-10.7, -5.7, -2.3], "ωB97M(2)": [-9.4, -4.7, -1.4], "CCSD(T)": [-8.1, -3.6, -0.4]}, "notes_on_the_results": {"doubts": ["ωB97M-V's energy of Cu(P(CH3)3)Cp → CuCp + P(CH3)3 is 26 kJ/mol below CCSD(T)'s 240 (both electronic), so the main value is unsure."]}}, "Al(C2H5)3": {"fastest_at_400_°C": "Al(C2H5)3 → AlH(C2H5)2 + C2H4", "log10 of the calculated channels' forward rate per second at 200, 300 and 400 °C": {"ωB97M-V": [-1.5, 1.0, 2.8], "PBE0-D3(BJ)": [-0.8, 1.6, 3.3], "r²SCAN-D4": [0.5, 2.6, 4.2], "ωB97M(2)": [-2.0, 0.6, 2.4], "CCSD(T)": [-1.8, 0.8, 2.6]}}}}, "simulated_growth": {"about": "Simulated every 25 °C. Growth is the metal's atoms a nm² in the last cycle, and counts from 0.15. It's unlimited, as in chemical vapour deposition, if it's over 30 or if a dose of the precursor by itself still deposits over a quarter as much after 200 to 1,900 s of it, on the shared steps, which lack any traps or routes that this cycle's add. That deposit may then still be changing, by tenfold or more. What one reactant deposits otherwise is named at about that share, and etching is a net loss of the metal. Such rates assume an endless supply of gas. Self-limited growth needn't be saturated, since the cycle may clear the residues that stop a reactant by itself. A window is where growth is self-limited, the metal's share of the deposit is within 9 at.% of the film's, the precursor doesn't go on depositing with its residues, and no foreign solid is named. One is named only if it's favoured at the end of every dose (in unlimited growth, of the precursor's), among the elements and the incomplete set of compounds, nearly all binary, that were calculated. The face also has to hold over one atom a nm² of each of its foreign elements, even if only in whole ligands, so a solid may be favoured within a window too. Of several, the one that gains most for each of its atoms is named, though another may be more stable. Where the cycles swing, and no solid passes that test in all of them, one that passes it in over half of them is named. All four functionals put every checked deposition from a halide, a carbonyl or RuO4 too far uphill, by about half of its enthalpy's mean size, so a lack of growth, or etching, may be false even where they agree.", "doubt": "As the precursor lands, a ligand already lets go of much of its hold on the metal, so its binding includes that, and its first barriers aren't those of the whole molecule. Whether a search finds such a form is partly chance, and can make similar precursors' binding differ by over 2 eV. The precursor's carbon has no sink in the model's main runs, so any that stays shuts the face, and limits the growth by assumption. A lack of deposition by the precursor alone, or a window's upper end, is therefore no sign that it's stable. In the other limit, if its carbon can also become graphite with no barrier, which may be too easy, the precursor alone first goes on depositing at 325 °C in rev-vdW-DF2. Only bare C atoms and chains become graphite, so any other fragments can jam the face, and delay that by over 100 K. At 375 to 400 °C in optB88-vdW the cycles don't settle, but swing, and their mean is given. Such swings need the model's uniform layer, and may not be real. In rev-vdW-DF2 at 275 and 350 to 400 °C a dose converts or removes nearly all of the main solid in the one layer within reach, so with a deeper reach it might go on. Near or below the simulated amounts of Cu* and C2H5*, DFT's layers rebuild the face or react, so their saturation is unsure, and a real face may go on reacting.", "rev-vdW-DF2": {"outcomes": {"50 °C": "no growth of CuAl2", "75 °C": "no growth of CuAl2, with solid C favoured", "100 to 125 °C": "self-limited growth, off the film's composition, with solid C favoured", "150 to 175 °C": "no growth of CuAl2, with solid C favoured", "200 to 225 °C": "self-limited growth, off the film's composition, with solid C favoured", "250 °C": "growth, off the film's composition, with solid C favoured; the co-reactant by itself, from the clean face, goes on depositing its own metal", "275 °C": "growth, off the film's composition, with solid C favoured; a dose converts or removes nearly all of the main solid within reach, so the amounts may depend on that assumed depth; the co-reactant by itself, from the clean face, goes on depositing its own metal", "300 to 325 °C": "growth, off the film's composition, with solid C favoured; the co-reactant by itself, from the clean face, goes on depositing its own metal", "350 °C": "growth, off the film's composition, with solid C favoured; a dose converts or removes nearly all of the main solid within reach, so the amounts may depend on that assumed depth; the co-reactant by itself, from the clean face, goes on depositing its own metal", "375 to 425 °C": "growth, with solid C favoured; a dose converts or removes nearly all of the main solid within reach, so the amounts may depend on that assumed depth; the co-reactant by itself, from the clean face, goes on depositing its own metal", "450 to 650 °C": "the cycles deposit an excess of the co-reactant's metal, off the film's composition, with solid C favoured; a dose converts or removes nearly all of the main solid within reach, so the amounts may depend on that assumed depth; the co-reactant by itself, from the clean face, goes on depositing its own metal"}, "°C": [100, 150, 200, 250, 300, 350, 400], "Cu in a cycle": [0.38, 0.037, 0.43, 0.84, 1.9, 9.9, 20], "Al in a cycle": [0, 0, 0.14, 0.32, 1.0, 11, 40], "Cu from the precursor alone, with no sink for its carbon": [0, 0.0062, 0, 0, 0.012, 0, 0], "Cu from the precursor alone, if its residues can form solids, and its carbon graphite, with no barrier": [0, 0.0062, 0, 0.019, 0.12, 1.6, 8.0], "atoms from Al(C2H5)3 alone, in one dose after a long exposure of the clean face": [0.046, 0.023, 0.029, 0.66, 1.7, 11, 98], "still_changing_in_the_last_cycle": "125 to 150, 225 and 300 to 350 °C", "earlier_cycles_that_did_grow_where_the_last_doesn't,_if_ten_or_more": {"150 °C": 58, "175 °C": 21}, "where_the_layer_swings_from_cycle_to_cycle_so_that_the_last_ones'_mean_is_given": "375 °C", "C left in broken ligands by its first dose": [0.013, 0.86, 8.3, 14, 14, 14, 14], "at_75_°C_where_the_cycles_give_no_growth": {"left_on_each_nm2": {"C2H5*": 5.4, "Cu*": 5.1}, "most_limiting_step": "C2H5* → C2H4* + H*, in the dose and purge of Al(C2H5)3. Its barrier on the bare face is 1.27 eV. Made ten times faster both ways, it raises the growth a few cycles later from 0.042 to 0.32, the most of 11 tried that pile up no residue. Over the last 20 of 200 more cycles the mean growth is 0.32 with that haste, and 0.041 without."}}, "r²SCAN+rVV10": {"outcomes": {"50 °C": "no growth of CuAl2", "75 to 250 °C": "no growth of CuAl2, with solid C favoured", "275 to 300 °C": "self-limited growth, off the film's composition, with solid C favoured", "325 to 400 °C": "growth, off the film's composition, with solid C favoured; the co-reactant by itself, from the clean face, goes on depositing its own metal", "425 °C": "growth, off the film's composition, with solid C favoured; a dose converts or removes nearly all of the main solid within reach, so the amounts may depend on that assumed depth; the co-reactant by itself, from the clean face, goes on depositing its own metal", "450 °C": "growth, with solid C favoured; a dose converts or removes nearly all of the main solid within reach, so the amounts may depend on that assumed depth; the co-reactant by itself, from the clean face, goes on depositing its own metal", "475 °C": "growth, off the film's composition, with solid C favoured; a dose converts or removes nearly all of the main solid within reach, so the amounts may depend on that assumed depth; the co-reactant by itself, from the clean face, goes on depositing its own metal", "500 to 650 °C": "the cycles deposit an excess of the co-reactant's metal, off the film's composition, with solid C favoured; a dose converts or removes nearly all of the main solid within reach, so the amounts may depend on that assumed depth; the co-reactant by itself, from the clean face, goes on depositing its own metal"}, "°C": [100, 150, 200, 250, 300, 350, 400], "Cu in a cycle": [0.023, 0, 0.0066, 0.072, 0.2, 0.62, 2.1], "Al in a cycle": [0, 0, 0, 0.032, 0.092, 0.36, 2.4], "Cu from the precursor alone, with no sink for its carbon": [0.022, 0, 0, 0, 0.026, 0.014, 0], "Cu from the precursor alone, if its residues can form solids, and its carbon graphite, with no barrier": [0.022, 0, 0, 0.016, 0.015, 0.25, 2.0], "atoms from Al(C2H5)3 alone, in one dose after a long exposure of the clean face": [0, 0, 0, 0.015, 0.056, 0.26, 3.0], "still_changing_in_the_last_cycle": "125, 275 to 300 and 400 °C", "earlier_cycles_that_did_grow_where_the_last_doesn't,_if_ten_or_more": {"50 °C": 16, "75 °C": 18}, "C left in broken ligands by its first dose": [0.34, 10, 14, 14, 14, 14, 14], "at_250_°C_where_the_cycles_give_no_growth": {"left_on_each_nm2": {"cyclo[CCCHCHCH]*": 2.7, "CH2*": 0.31, "CH2CH*": 0.2}, "most_limiting_step": "C2H5* → C2H4* + H*, in the dose and purge of Al(C2H5)3. Its barrier on the bare face is 1.38 eV. Made ten times faster both ways, it raises the growth a few cycles later from 0.071 to 0.15, the most of 16 tried that pile up no residue. Over the last 20 of 200 more cycles the mean growth is 0.13 with that haste, and 0.059 without."}}, "optB88-vdW": {"outcomes": {"50 °C": "no growth of CuAl2", "75 °C": "no growth of CuAl2, with solid C favoured", "100 °C": "self-limited growth, off the film's composition, with solid C favoured", "125 °C": "growth, off the film's composition, with solid C favoured; the co-reactant by itself, from the clean face, goes on depositing its own metal", "150 °C": "no growth of CuAl2, with solid C favoured; the co-reactant by itself, from the clean face, goes on depositing its own metal", "175 to 200 °C": "self-limited growth, off the film's composition, with solid C favoured", "225 °C": "self-limited growth, off the film's composition, with solid C favoured; a dose converts or removes nearly all of the main solid within reach, so the amounts may depend on that assumed depth", "250 to 375 °C": "growth, off the film's composition, with solid C favoured; a dose converts or removes nearly all of the main solid within reach, so the amounts may depend on that assumed depth; the co-reactant by itself, from the clean face, goes on depositing its own metal", "400 °C": "growth, with solid C favoured; a dose converts or removes nearly all of the main solid within reach, so the amounts may depend on that assumed depth; the co-reactant by itself, from the clean face, goes on depositing its own metal", "425 °C": "the cycles deposit an excess of the co-reactant's metal, off the film's composition, with solid C favoured; a dose converts or removes nearly all of the main solid within reach, so the amounts may depend on that assumed depth; the co-reactant by itself, from the clean face, goes on depositing its own metal", "450 to 650 °C": "unlimited growth, off the film's composition, with solid C favoured; a dose converts or removes nearly all of the main solid within reach, so the amounts may depend on that assumed depth; the co-reactant by itself, from the clean face, goes on depositing its own metal"}, "°C": [100, 150, 200, 250, 300, 350, 400], "Cu in a cycle": [0.51, 0.1, 0.87, 4.0, 5.2, 15, 16], "Al in a cycle": [0, 0, 0.055, 1.4, 2.5, 17, 38], "Cu from the precursor alone, with no sink for its carbon": [0.0053, 0, 0.0095, 0.021, 0, 0, 0], "Cu from the precursor alone, if its residues can form solids, and its carbon graphite, with no barrier": [0.0053, 0, 0.012, 0.019, 0.012, 1.6, 10], "atoms from Al(C2H5)3 alone, in one dose after a long exposure of the clean face": [0.062, 0.29, 0.029, 1.4, 4.5, 32, 260], "still_changing_in_the_last_cycle": "125 to 150 °C", "earlier_cycles_that_did_grow_where_the_last_doesn't,_if_ten_or_more": {"150 °C": 64}, "where_the_layer_swings_from_cycle_to_cycle_so_that_the_last_ones'_mean_is_given": "375 to 400 °C", "C left in broken ligands by its first dose": [0.014, 0.92, 8.8, 14, 14, 14, 16], "at_75_°C_where_the_cycles_give_no_growth": {"left_on_each_nm2": {"Cu*": 8.6, "C2H5*": 5.4}, "most_limiting_step": "C2H5* → C2H4* + H*, in the dose and purge of Al(C2H5)3. Its barrier on the bare face is 1.26 eV. Made ten times faster both ways, it raises the growth a few cycles later from 0.055 to 0.48, the most of 9 tried that pile up no residue. Over the last 20 of 200 more cycles the mean growth is 0.48 with that haste, and 0.055 without."}}, "RPBE": {"outcomes": {"50 to 100 °C": "no growth of CuAl2", "125 to 450 °C": "no growth of CuAl2, with solid C favoured", "475 to 650 °C": "self-limited growth, off the film's composition, with solid C favoured"}, "°C": [100, 150, 200, 250, 300, 350, 400], "Cu in a cycle": [-0.047, 0, 0.031, 0.021, 0, 0.015, 0.044], "Al in a cycle": [-0.022, 0, -0.015, 0, 0, 0, 0], "Cu from the precursor alone, with no sink for its carbon": [-0.032, 0, 0.012, 0.024, 0.0062, 0, 0.007], "Cu from the precursor alone, if its residues can form solids, and its carbon graphite, with no barrier": [-0.032, 0, 0.012, 0.025, 0.026, 0.026, 0.27], "still_changing_in_the_last_cycle": "50 to 125 and 225 to 275 °C", "earlier_cycles_that_did_grow_where_the_last_doesn't,_if_ten_or_more": {"250 °C": 25, "275 °C": 20, "300 °C": 18, "325 °C": 22, "350 °C": 24, "375 °C": 24, "400 °C": 25}, "C left in broken ligands by its first dose": [0, 0, 0.1, 1.8, 5.8, 7.1, 7.3], "at_400_°C_where_the_cycles_give_no_growth": {"left_on_each_nm2": {"Cu*": 11, "cyclo[CCCHCHCH]*": 2.0, "CH*": 1.3, "C*": 0.086}, "most_limiting_step": "Al(C2H5)3* → Al(C2H5)2* + C2H5*, in the dose and purge of Al(C2H5)3. Its barrier on the bare face is 0.27 eV. Made ten times faster both ways, it raises the growth a few cycles later from 0.044 to 0.18, the most of 21 tried that pile up no residue. Over the last 20 of 200 more cycles the mean growth is 0.24 with that haste, and 0.043 without."}}, "rev-vdW-DF2, if every adsorbate crowds every other": {"50 °C": "no growth of CuAl2", "75 to 125 °C": "no growth of CuAl2, with solid C favoured", "150 °C": "self-limited growth, off the film's composition, with solid C favoured", "175 to 250 °C": "no growth of CuAl2, with solid C favoured", "275 to 525 °C": "no growth of CuAl2, with solid C favoured; the co-reactant by itself, from the clean face, goes on depositing its own metal", "550 to 650 °C": "the cycles deposit an excess of the co-reactant's metal, off the film's composition, with solid C favoured; a dose converts or removes nearly all of the main solid within reach, so the amounts may depend on that assumed depth; the co-reactant by itself, from the clean face, goes on depositing its own metal"}}, "one_simulated_cycle": {"about": "Cycle 100 of rev-vdW-DF2's simulation at 200 °C, on each nm². Only the largest amounts are given.", "doses": [{"dose": "Cu(P(CH3)3)Cp", "gases_given_off_less_taken_up": {"Cu(P(CH3)3)Cp(g)": -0.43, "P(CH3)3(g)": 0.43, "AlCp(g)": 0.43, "H2(g)": 0.014, "C2H2(g)": 0.013}, "left_after_its_purge": {"Cu*": 5.7, "cyclo[CCCHCHCH]*": 2.1, "CH2CH*": 1.1, "CH2*": 0.19, "CHCHCCHCH*": 0.081, "CH*": 0.053}, "change_in_solids": {"Cu(s)": 0.88, "Cu3Al(s)": -0.39}}, {"dose": "Al(C2H5)3", "gases_given_off_less_taken_up": {"C2H4(g)": 1.5, "H2(g)": 0.66, "Al(C2H5)3(g)": -0.57, "C2H6(g)": 0.2, "C2H2(g)": 0.014}, "left_after_its_purge": {"Cu*": 4.9, "cyclo[CCCHCHCH]*": 2.1, "CH2CH*": 1.1, "CH2*": 0.2, "CHCHCCHCH*": 0.081}, "change_in_solids": {"Cu(s)": -0.86, "Cu3Al(s)": 0.52}}]}, "simulated_window_up_to_400_°C": {"rev-vdW-DF2": "none", "r²SCAN+rVV10": "none", "optB88-vdW": "none", "RPBE": "none", "agreement": "No functional has one.", "rev-vdW-DF2, if every adsorbate crowds every other": "none", "self-limited growth, without the window's other conditions": {"rev-vdW-DF2": "100 to 125 and 200 to 225 °C", "r²SCAN+rVV10": "275 to 300 °C", "optB88-vdW": "100 and 175 to 225 °C", "RPBE": "none"}}}